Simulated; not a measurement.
{"formula": "Cu3GeO4", "space_group": "Pmn2_1", "property": "magnetic ground state among collinear orders", "method": {"name": "r²SCAN+U (U = 3 eV on Cu)", "program": "dft", "known_error": "It can choose the wrong order, or give one to a crystal that really has none, and on three antiferromagnets of divalent Cu in our tests, r²SCAN with a U made the strongest coupling 1.3 to 1.9 times the measured one. Its competing phases and elements may have used one too. Put on one zero, their energies agreed within 0.13 meV per atom in nine of ten, but about one magnetic run in fifty ended in another state."}, "notes": ["The moments are spins alone, and a site's is that within a sphere whose radius is about 0.4 of its atom's shortest bond.", "A label such as Cu1 counts that element's sites, in the structure's order."], "caution": "Some of these results are doubtful; see the notes after them.", "values": {"magnetic_order": "ferromagnetic", "kind_of_order_is_decided_in_this_method": false, "net_moment_μB_per_formula_unit": 1.0, "magnetisation_T": 0.13, "site_moments_μB": {"Cu1": 0.53, "Cu2": 0.13, "O2": 0.07, "O3": 0.07}, "spin_polarisation_at_fermi_level_percent": -100, "whole_band_gap_of_the_insulating_spin_eV": 0.8, "list_of_orders": [{"order": "parallel spins", "energy_meV_per_magnetic_atom": 0}, {"order": "spins opposed in half of the Cu1–Cu1 pairs at 4.79 Å, half at 5.17 Å and all at 5.51 Å", "energy_meV_per_magnetic_atom": 1.7}, {"order": "spins opposed in half of the Cu1–Cu1 pairs at 4.79 Å, half at 5.17 Å and none at 5.51 Å", "energy_meV_per_magnetic_atom": 2.2}, {"order": "spins opposed in all of the Cu1–Cu1 pairs at 4.79 Å, none at 5.17 Å and all at 5.51 Å", "energy_meV_per_magnetic_atom": 3.3}]}, "structure": {"cell": {"a": 6.432, "b": 5.514, "c": 5.208}, "sites": [["Cu", "2a", 0, 0.2189, 0], ["Cu", "4b", 0.2187, 0.6332, -0.0035], ["Ge", "2a", 0, 0.8759, 0.4648], ["O", "2a", 0, 0.1726, 0.5794], ["O", "2a", 0, 0.8722, 0.1237], ["O", "4b", 0.2164, 0.7094, 0.5763]], "relaxed_in": "r²SCAN+U (U = 3 eV on Cu)", "starting_structure": "a calculated one from the Alexandria database"}, "ground_state": {"method": "r²SCAN+U", "program": "dft", "energy_above_hull_meV_per_atom": 91}, "notes_on_the_results": {"notes": ["By their coarse meshes of k-points, the list's energies can be several meV off.", "The polarisation is averaged over about 0.1 eV, and is negative since it favours the minority spin.", "The magnetic order is undecided, since the lowest states are too close to rank with confidence. One of them has opposed spins and no net moment, and the values are for another.", "This is the lowest state found from 13 collinear starts. The list's distances and energies, per magnetic atom, are from rougher runs with fewer k-points, on the structure relaxed from parallel spins. With the full k-points, and relaxed only where that promised a gain, the best other state lies 1.7 meV per magnetic atom higher. The gap depends on the order: in r²SCAN+U and on the same k-points, another state, with opposed spins and no net moment, has a gap of 0.25 eV. The list leaves out further states, from +4.8 up. The atoms that count as magnetic here are 1/3 of the Cu.", "The electrons with a U may settle in several states, and this is the lowest that a search found in this cell.", "It is a half-metal, with its gap in the majority spin.", "The crystal comes out as a metal with its U, which suits insulators: a U favours moments, and an order of charges or orbitals that would open a gap can be missed."]}}